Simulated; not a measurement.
{"formula": "NaInTe2", "space_group": "I4/mcm", "property": "relaxed structure and ground state", "method": {"name": "RPBE", "program": "dft", "in_general": "The crystal is relaxed with density functional theory in a plane-wave PAW code, using RPBE, a GGA functional, with spin. DFT starts from a learned potential's guess (PET-MAD or PET-OMat) where that lies near the starting structure, and from the starting structure too where the guess goes far. A few collinear magnetic orders are tried wherever a moment survives, and the relaxation keeps the starting symmetry unless such an order lowers it. All this is at 0 K, for perfectly ordered crystals, without zero-point energy, spin–orbit coupling, a Hubbard U or long-range dispersion forces.", "caveats": ["Spin–orbit coupling, which is left out, may narrow this gap. In our tests on 257 tellurides, pooled over methods from PBE and r²SCAN to hybrids and G₀W₀, it took 0.2 eV off the gap in the median, and up to 0.6."]}, "structure": {"cell": {"a": 8.615, "c": 7.396}, "sites": [["Na", "4a", 0, 0, 0.25], ["In", "4b", 0, 0.5, 0.25], ["Te", "8h", 0.1807, 0.6807, 0]], "relaxed_in": "RPBE", "starting_structure": "a measured one from the Crystallography Open Database", "before_relaxation": {"space_group": "I4/mcm", "cell": {"a": 8.33, "c": 7.27}, "sites": [["Na", "4a", 0, 0, 0.25], ["In", "4b", 0, 0.5, 0.25], ["Te", "8h", 0.18, 0.68, 0]]}}, "values": {"volume_Å3_per_atom": 34.31, "density_g_per_cm3": 4.76, "formation_energy_eV_per_atom": -0.584, "band_gap_eV": 0.75, "least_direct_gap_eV": 0.86, "magnetic_order": "none"}, "measured": ["Measured at an unlisted temperature: a = 8.330 Å and c = 7.270 Å (Zeitschrift für Naturforschung B 27, 1308, 1972; COD 7222839). The relaxed volume is 8.8% larger. In the measured cell, the relaxed fractional coordinates put every atom within 0.01 Å of its measured place."], "notes_on_the_results": {"notes": ["Relaxed NaInTe₂: space group I4/mcm, 8 atoms in the primitive cell, 34.31 Å³ per atom, 4.76 g/cm³", "Neighbours: Na has 8 Te at 3.66 Å. In has 4 Te at 2.88 Å [InTe₄ tetrahedron, angles 100 to 114°]. Te has 2 In at 2.88 Å (80° apart) and 4 Na at 3.66 Å. The shortest Na–Na distance is 3.70 Å and In–In 3.70 Å.", "Formation energy: −0.584 eV per atom, from bcc Na (space group Im-3m), tetragonal In (space group I4/mmm) and trigonal Te (space group P3_121).", "Magnetism: no moments survive from a start with parallel spins.", "Band gap (RPBE): 0.75 eV, indirect, from a point near k = (0.22, 0.22, 0) to the zone-boundary point k = (1, 0, 0). The least direct gap is 0.86 eV, at the zone-boundary point k = (1, 0, 0). Spin–orbit coupling, which is left out, may narrow this gap. In our tests on 257 tellurides, pooled over methods from PBE and r²SCAN to hybrids and G₀W₀, it took 0.2 eV off the gap in the median, and up to 0.6. Here k is in the reciprocal axes of the conventional cell."]}, "run_times": {"this_calculation": ["RPBE single point (8 atoms, 32 k-points, spin-polarised): 7 s on 4 vCPUs (AMD EPYC).", "RPBE relaxation, 2 runs (8 atoms): 8 s (72 k-points, 6 steps) and 10 s (144 k-points, 4 steps) on 4 vCPUs (AMD EPYC).", "RPBE single point with band energies, 2 runs (8 atoms, 5×5×5 k-mesh): 6 s (bands at 11 k-points) and 9 s (bands at 60 k-points) on 4 vCPUs (AMD EPYC).", "Together these used 2.7 vCPU-minutes."]}}